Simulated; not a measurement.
{"formula": "Ba2In2O5", "space_group": "Ima2", "property": "vacancy", "of": {"defect": "Ba vacancy", "charge": 0}, "method": {"name": "r²SCAN supercell, relaxed in a fixed cell", "program": "dft", "known_error": "In 25 pure metals the vacancy's energy was 0.3 eV from the measured one on average and up to 1.1 eV off, and five vacancies other than O's in compounds with a gap were 0.2 to 1.1 eV too low; no alloy or metallic compound was checked, and of magnetic compounds only two oxides, whose O vacancies were 0.3 and 0.9 eV too high."}, "notes": ["It is in a supercell of 90 atoms that repeats every 12.6 Å.", "In the compound the chemical potential of Ba is at most its element's, and wherever it is lower, the vacancy costs less by as much.", "Only the neutral defect was calculated, though in a crystal with a gap a charged one may cost less.", "The remaining notes are on the crystal's structure and ground state.", "The gap of an oxide of Zn, Cd, In or tetravalent Sn in r²SCAN is often half the real one."], "caution": "Some of these results are doubtful; see the notes after them.", "values": {"formation_energy_with_its_atom_put_in_its_element_eV": 8.14, "the_same_with_no_atom_moved_eV": 9.66, "element_as": "bcc Ba (space group Im-3m)", "change_of_net_moment_muB": null}, "structure": {"cell": {"a": 16.709, "b": 6.135, "c": 5.983}, "sites": [["Ba", "8c", 0.1089, 0.0153, 0], ["In", "4a", 0, 0, 0.4952], ["In", "4b", 0.25, 0.5633, 0.0263], ["O", "4b", 0.25, 0.6332, 0.3687], ["O", "8c", 0.0081, 0.7459, 0.2488], ["O", "8c", 0.1371, 0.0537, 0.4742]], "relaxed_in": "r²SCAN", "starting_structure": "a calculated one from the Materials Project"}, "ground_state": {"method": "r²SCAN", "program": "dft", "energy_above_hull_meV_per_atom": 1, "magnetic_order": "none"}, "notes_on_the_results": {"notes": ["Relaxing moves the nearest atoms: 7 O by 0.03 to 0.36 Å outwards. The only distance that shortens by 0.4 Å or more, to under 3.6 Å, is Ba–O, from 3.53 to 3.08 Å.", "It has no moment. A state with 1.0 μB lies 0.04 eV lower in this cell. It was set aside, since it lies higher once each has its estimated correction for band filling. That estimate is rough for such a vacancy, so its moment is unsure. The crystal's gap in r²SCAN is 1.40 eV, and the vacancy leaves 2.0 holes in the valence band or near it. Electrons or holes crowd the band of so small a cell, and an estimate of that, 0.91 eV, has been taken off the energy. Even so, the vacancy's energy can lie 0.5 eV from a lone one's.", "Many real oxides, nitrides and halides trap a hole on one or two anions beside a cation's vacancy, and a functional without exact exchange tends to spread it. So such a vacancy's empty levels may lie much deeper in the gap, and nothing here shows that it is a shallow acceptor.", "A learned potential (PET-OMat) gave DFT its first guess, and found no other low minimum by pushing the atoms around this vacancy. From the undistorted crystal, DFT reached the same energy. Four further starting structures for DFT had a new bond between two of the vacancy's anions. Those gave no clearly lower form. Also relaxed: the same site from a starting structure with bonded anions, 1.47 eV higher (its largest move is O's 1.65 Å and its shortest new contact is O–O at 1.51 Å); the same site from a starting structure with bonded anions, 1.55 eV higher (its largest move is O's 1.83 Å and its shortest new contact is O–O at 1.51 Å); the same site from a starting structure with bonded anions, 1.62 eV higher (its largest move is O's 1.60 Å and its shortest new contact is O–O at 1.52 Å).", "The remaining notes are on the crystal's structure and ground state.", "Learned potentials relaxed some other structures of this formula and put them higher, and DFT didn't calculate them, so one may still be lower."]}, "run_times": {"this_property": ["The learned potential PET-OMat, relaxations of a supercell with a vacancy (89 atoms, 1 defect position): 75 s on 16 vCPUs (AMD EPYC).", "r²SCAN relaxation in a fixed cell, 9 runs (4 k-points): from 35 s (90 atoms, 5 steps) to 84 s (89 atoms, spin-polarised, 6 steps) on 16 vCPUs (AMD EPYC), summing to 9.0 min.", "r²SCAN single point, 14 runs (89 atoms): from 27 s (4 k-points) to 66 s (16 k-points) on 16 vCPUs (AMD EPYC), summing to 11 min.", "r²SCAN single point, 2 runs (18 atoms): 14 s (20 k-points) and 27 s (80 k-points) on 4 vCPUs (AMD EPYC).", "Together these used 5.7 vCPU-hours.", "Its runs, timed or not, include those on the perfect crystal, but not any shared ones behind its element's energy."]}}